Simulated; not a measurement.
{"formula": "Ba2Ca(BO3)2", "space_group": "C2/m", "property": "point defect", "of": {"defect": "F on O's site", "site": ["O", "4i", 0.2771, 0, 0.1763]}, "method": {"name": "r²SCAN supercell at one k-point, searched from several starting structures in PBEsol, relaxed in VASP, given its energies by single points in our DFT code, corrected for its size, and set against HSE06's band edges", "program": "VASP 6.6.1 for the supercells' structures, with our DFT code for their energies, our DFT code for the band edges and the permittivity, and pydefect 0.10.1 for the correction", "known_error": "Twenty donors' levels were 0.15 eV from measured ones on average, but the seven deeper than 0.1 eV were 0.4 off and the worst 1.4; formation energies were 0.5 eV off for Schottky and Frenkel pairs, nearly all in halides, and a like calculation of neutral oxygen vacancies was 0.8 eV off. All those tests but the oxygen vacancies' had VASP's energies for the supercells, and not our DFT code's. The cells weren't relaxed again in our DFT code, which would usually change the energies only slightly."}, "notes": ["Charges from +1 to −1 were calculated, in a supercell of 66 atoms whose images lie 9.7 Å apart. There, at one mean-value k-point, away from Γ, VASP relaxed twelve defect structures with PBEsol, and then, with r²SCAN, the best at each charge that the defect held. A relaxation stops, often at its first step in the second functional, once it is predicted to gain under 4 meV more in the first or 8 meV in the second, and that gain is counted. One that runs out of steps may have up to 50 meV left. The size correction (after Kumagai and Oba) uses a static permittivity of 10.9 to 13.0 by axis. Of two sites it is on the one that is lowest at a charge of +1, by 0.09 eV in PBEsol. Its other charges were started only there, and on another site its levels may differ.", "The remaining notes are on the crystal's structure and ground state.", "The gap in r²SCAN is typically 20 to 30% too narrow, by our tests."], "caution": "Some of these results are doubtful; see the notes after them.", "structure": {"cell": {"a": 9.674, "b": 5.446, "c": 6.64, "beta": 119.52}, "sites": [["Ba", "4i", 0.2115, 0, 0.6843], ["Ca", "2a", 0, 0, 0], ["B", "4i", 0.4371, 0, 0.2449], ["O", "4i", 0.2771, 0, 0.1763], ["O", "8j", 0.0176, 0.2805, 0.2733]], "relaxed_in": "r²SCAN", "starting_structure": "a measured one from the Crystallography Open Database"}, "values": {"host_band_gap_eV": 5.9, "stable_charges": [1, -1], "transition_levels": [{"charges": "+1/-1", "above_valence_band_eV": 4.45, "below_conduction_band_eV": 1.45}], "formation_energy_with_fermi_level_at_valence_band_top_eV": {"+1": -2.45, "0": 2.53, "-1": 6.44}, "formation_energy_with_fermi_level_in_mid_gap_eV": 0.49, "growth_for_these_energies": {"favours_the_defect": "most", "chemical_potentials_from_elements_at_0_K_eV": {"F": -5.11, "O": -4.41}, "in_equilibrium_with": ["solid Ca₃(BO₃)₂ from the Materials Project", "solid BaB₆ from the Materials Project", "solid BaF₂ from the Materials Project", "solid Ba₃B₆O₁₁F₂ from the Materials Project"]}}, "ground_state": {"method": "r²SCAN", "program": "our DFT code", "energy_above_hull_meV_per_atom": 0, "magnetic_order": "none"}, "notes_on_the_results": {"notes": ["Aligned by the mean electrostatic potential, HSE06's valence-band top lies 0.82 eV below r²SCAN's, and its conduction-band bottom 0.34 eV above r²SCAN's, whose gap is 4.73 eV with the supercell's settings. Unless it is said below, a deep level stays put while those edges move, so its depth changes by that edge's shift.", "The formation energies and levels are from single points in our DFT code with r²SCAN, at the same k-point, on the structures that VASP relaxed: the perfect cell's and the defect's at charges of +1, 0 and −1. The elements' energies are our DFT code's too, as the chemical potentials are. The structures, the spins and the orbitals that decide which states count are VASP's. So are r²SCAN's own gap and band edges above.", "The level (+1/−1) takes more than one electron at once (negative U), and there the charge 0 lies 0.53 eV higher.", "At a charge of +1, it has 1 B at 1.49 Å, where O had 1 B at 1.38 Å. At a charge of −1, it has 1 Ca at 2.18 Å, 1 B at 2.41 Å and 3 Ba at 2.83 Å, where O had 1 B at 1.38 Å, 1 Ca at 2.34 Å and 3 Ba at 2.86 to 3.01 Å, and lies 0.4 Å off the site, and one B atom has moved 0.9 Å away from the defect's site.", "F₂ and O₂ are taken as no richer than at 1000 K and 1 bar, and all else is at 0 K. With the Fermi level less than 2.45 eV above the valence-band top its energy is below zero, so it would form until it had pushed the Fermi level back.", "Only the nearest neighbours are listed, so longer bonds may be left out. HSE06 often makes so wide a gap too narrow, by a few tenths of an eV or, in the widest, by over 2 eV, so levels may lie further from one edge or both than is given, and one just inside the true gap may be missed. The edges' error also passes into the formation energies of charged states, and of those with a shallow or localised carrier."]}, "run_times": {"this_property": ["Our DFT code, r²SCAN single point, 5 runs: from 13 s (11 atoms, 60 k-points) to 45 s (66 atoms, 1 k-point, spin-polarised) on 4 vCPUs, summing to 2.4 min.", "Our DFT code, HSE06 single point (11 atoms, 36 k-points): 19 s on 16 vCPUs (AMD EPYC).", "Our DFT code, r²SCAN single point with band energies (11 atoms, 135 k-points, bands at 4 k-points): 17 s on 4 vCPUs (AMD EPYC).", "Our DFT code, r²SCAN DFPT Γ-point phonons, permittivity and Born charges with their ground state (11 atoms, 60 k-points, further k-points of its own for the field's response): 18 s on 16 vCPUs (AMD EPYC).", "pydefect, finite-size charge corrections, 11 runs: 2 to 3 s each on 4 vCPUs, summing to 27 s.", "Its runs, timed or not, include those on the perfect crystal, and any on an element, but not those behind its hull of competing phases."]}}